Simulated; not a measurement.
{"formula": "NH4(HF)4F", "space_group": "I4_1/a", "property": "phonon spectrum", "method": {"name": "harmonic phonons by finite displacements in r²SCAN+rVV10", "program": "The DFT code for the forces and phonopy 4.13 for the interpolation, with our own scripts for the force constants and sums", "known_error": "In our tests of r²SCAN on insulators without moments, the highest optical frequency at Γ, without any longitudinal shift, was typically 1.3% from the measured one (91 crystals) and the entropy at 298 K 1.2% (62), with nine in ten within about 6 and 4%, but one soft polar mode was 30% too low."}, "notes": ["The force constants are from frozen waves at 4 distinct wavevectors, on a superlattice that is at least 12 Å across.", "The LO–TO splitting is from Born charges and ε∞ found by perturbation theory with r²SCAN.", "The optical frequencies at Γ are without the shift of the longitudinal modes.", "The sums over the modes are given whether or not the crystal survives to each temperature, and leave out anharmonicity and thermal expansion.", "The low modes, which move whole molecules or free atoms against one another, weren't tested against measurement.", "An instability between the calculated wavevectors could be missed, as could a weak one to a uniform strain.", "The Debye temperature is that of a Debye spectrum with the same mean frequency, and can lie far from the usual one, which rests on the sound waves.", "The dispersion's lines are in the reciprocal axes of the conventional cell, and run from Γ up to the wave that doubles the primitive cell. A point with * is interpolated, which is least sure for the lowest branches, and can make a real mode imaginary. At ζ = 0 the longitudinal modes have their shift for that direction.", "Wavevectors q are in the reciprocal axes of the conventional cell.", "The remaining notes are on the crystal's structure and ground state.", "In a crystal of molecules, the gap in r²SCAN+rVV10 was typically 35 to 45% narrower than by G₀W₀ in our tests."], "caution": "Some of these results are doubtful; see the notes after them.", "structure": {"origin_choice": 2, "cell": {"a": 6.221, "c": 13.113}, "sites": [["N", "4a", 0, 0.25, 0.125], ["H", "16f", 0.0973, 0.1566, 0.1697], ["H", "16f", 0.1265, 0.1097, 0.6912], ["F", "4b", 0, 0.25, 0.625], ["F", "16f", 0.2091, 0.0144, 0.735]], "relaxed_in": "r²SCAN+rVV10", "starting_structure": "a measured one from the Crystallography Open Database"}, "values": {"has_imaginary_modes": false, "highest_frequency_cm-1": 3444, "optical_frequencies_at_gamma_cm-1": [83, 83, 88, 88, 89, 93, 94, 94, 96, 99, 103, 117, 117, 121, 126, 126, 136, 154, 180, 223, 223, 225, 225, 232, 246, 304, 306, 344, 344, 352, 352, 355, 363, 366, 366, 372, 382, 385, 385, 758, 800, 800, 811, 827, 827, 893, 939, 939, 957, 957, 958, 982, 982, 996, 999, 1472, 1480, 1484, 1484, 1492, 1492, 1741, 1744, 1752, 1753, 2968, 2981, 2981, 2982, 2982, 2999, 3326, 3326, 3349, 3396, 3405, 3413, 3413, 3416, 3416, 3420], "highest_longitudinal_frequency_at_gamma_cm-1": 3444, "frequencies_at_zone_boundary_cm-1": {"q = (0, 0, 1)": [45, 45, 64, 64, 75, 75, 76, 76, 82, 82, 101, 101, 112, 112, 115, 115, 122, 122, 136, 136, 162, 162, 214, 214, 231, 231, 248, 248, 308, 308, 342, 342, 358, 358, 366, 366, 370, 370, 379, 379, 383, 383, 779, 779, 796, 796, 833, 833, 935, 935, 936, 936, 960, 960, 990, 990, 1009, 1009, 1482, 1482, 1482, 1482, 1494, 1494, 1738, 1738, 1758, 1758, 2971, 2971, 2993, 2993, 3025, 3025, 3327, 3327, 3371, 3371, 3412, 3412, 3418, 3418, 3435, 3435], "q = (1/2, 1/2, 0)": [46, 46, 55, 55, 59, 59, 76, 76, 92, 92, 100, 100, 109, 109, 117, 117, 129, 129, 139, 139, 174, 174, 224, 224, 227, 227, 240, 240, 308, 308, 349, 349, 357, 357, 359, 359, 367, 367, 375, 375, 383, 383, 775, 775, 810, 810, 823, 823, 921, 921, 947, 947, 963, 963, 992, 992, 997, 997, 1480, 1480, 1492, 1492, 1494, 1494, 1744, 1744, 1744, 1744, 2980, 2980, 2988, 2988, 3017, 3017, 3342, 3342, 3351, 3351, 3416, 3416, 3422, 3422, 3425, 3425], "q = (1/2, 0, 1/2)": [49, 52, 54, 58, 80, 82, 87, 89, 90, 96, 101, 106, 109, 110, 116, 119, 129, 129, 134, 136, 156, 166, 221, 225, 227, 235, 238, 242, 305, 318, 338, 345, 349, 356, 358, 361, 364, 369, 373, 382, 392, 394, 766, 787, 798, 814, 820, 827, 909, 940, 944, 953, 954, 960, 989, 997, 998, 1006, 1475, 1480, 1490, 1490, 1493, 1495, 1740, 1741, 1751, 1752, 2973, 2976, 2984, 2986, 3004, 3078, 3334, 3341, 3354, 3357, 3412, 3414, 3418, 3420, 3426, 3430]}, "dispersion_cm-1": {"(ζ, 0, 0)": {"ζ = 0": [0, 0, 0, 83, 83, 88, 89, 93, 94, 94, 94, 96, 99, 103, 117, 118, 121, 126, 126, 136, 154, 180, 223, 225, 225, 232, 246, 285, 304, 306, 344, 347, 352, 352, 355, 363, 366, 367, 372, 382, 385, 385, 758, 800, 803, 811, 827, 827, 893, 939, 957, 957, 958, 982, 982, 986, 996, 999, 1472, 1480, 1484, 1492, 1492, 1495, 1741, 1744, 1752, 1753, 2968, 2981, 2981, 2982, 2999, 3114, 3326, 3326, 3349, 3396, 3405, 3413, 3413, 3416, 3420, 3436], "ζ = 1/2*": [47, 54, 55, 59, 82, 83, 86, 88, 93, 98, 98, 101, 106, 108, 119, 120, 125, 132, 135, 136, 153, 168, 221, 225, 229, 232, 239, 241, 306, 318, 337, 348, 349, 355, 357, 362, 363, 366, 379, 379, 392, 394, 766, 788, 798, 812, 822, 826, 909, 935, 950, 955, 956, 958, 989, 995, 999, 1006, 1475, 1480, 1490, 1490, 1492, 1495, 1740, 1741, 1751, 1752, 2972, 2979, 2982, 2985, 3008, 3078, 3334, 3343, 3352, 3357, 3410, 3414, 3419, 3421, 3425, 3430], "ζ = 1": [45, 45, 64, 64, 75, 75, 76, 76, 82, 82, 101, 101, 112, 112, 115, 115, 122, 122, 136, 136, 162, 162, 214, 214, 231, 231, 248, 248, 308, 308, 342, 342, 358, 358, 366, 366, 370, 370, 379, 379, 383, 383, 779, 779, 796, 796, 833, 833, 935, 935, 936, 936, 960, 960, 990, 990, 1009, 1009, 1482, 1482, 1482, 1482, 1494, 1494, 1738, 1738, 1758, 1758, 2971, 2971, 2993, 2993, 3025, 3025, 3327, 3327, 3371, 3371, 3412, 3412, 3418, 3418, 3435, 3435]}, "(ζ, ζ, 0)": {"ζ = 0": [0, 0, 0, 83, 83, 88, 89, 93, 94, 94, 94, 96, 99, 103, 117, 118, 121, 126, 126, 136, 154, 180, 223, 225, 225, 232, 246, 285, 304, 306, 344, 347, 352, 352, 355, 363, 366, 367, 372, 382, 385, 385, 758, 800, 803, 811, 827, 827, 893, 939, 957, 957, 958, 982, 982, 986, 996, 999, 1472, 1480, 1484, 1492, 1492, 1495, 1741, 1744, 1752, 1753, 2968, 2981, 2981, 2982, 2999, 3114, 3326, 3326, 3349, 3396, 3405, 3413, 3413, 3416, 3420, 3436], "ζ = 1/4*": [33, 42, 63, 64, 67, 73, 82, 86, 96, 97, 101, 101, 107, 109, 116, 117, 123, 130, 135, 139, 155, 177, 222, 225, 226, 229, 242, 252, 305, 316, 343, 344, 348, 350, 357, 364, 368, 368, 378, 382, 387, 388, 762, 790, 804, 817, 821, 825, 902, 937, 952, 952, 957, 970, 988, 995, 996, 997, 1474, 1480, 1488, 1492, 1494, 1495, 1741, 1743, 1749, 1750, 2973, 2984, 2985, 2986, 2990, 3084, 3334, 3335, 3346, 3373, 3408, 3415, 3416, 3419, 3423, 3436], "ζ = 1/2": [46, 46, 55, 55, 59, 59, 76, 76, 92, 92, 100, 100, 109, 109, 117, 117, 129, 129, 139, 139, 174, 174, 224, 224, 227, 227, 240, 240, 308, 308, 349, 349, 357, 357, 359, 359, 367, 367, 375, 375, 383, 383, 775, 775, 810, 810, 823, 823, 921, 921, 947, 947, 963, 963, 992, 992, 997, 997, 1480, 1480, 1492, 1492, 1494, 1494, 1744, 1744, 1744, 1744, 2980, 2980, 2988, 2988, 3017, 3017, 3342, 3342, 3351, 3351, 3416, 3416, 3422, 3422, 3425, 3425]}, "(0, 0, ζ)": {"ζ = 0": [0, 0, 0, 83, 83, 88, 88, 89, 94, 94, 96, 97, 99, 103, 117, 117, 121, 126, 126, 136, 154, 180, 223, 223, 225, 225, 232, 263, 304, 306, 344, 344, 352, 352, 363, 366, 366, 372, 382, 382, 385, 385, 758, 800, 800, 811, 827, 827, 905, 939, 939, 957, 957, 958, 982, 996, 999, 1019, 1472, 1484, 1484, 1492, 1492, 1495, 1741, 1744, 1752, 1753, 2981, 2981, 2982, 2982, 2999, 3057, 3326, 3326, 3349, 3396, 3413, 3413, 3416, 3416, 3420, 3444], "ζ = 1/2*": [27, 27, 44, 73, 73, 83, 83, 83, 88, 92, 99, 99, 107, 108, 115, 115, 120, 132, 132, 132, 156, 173, 217, 217, 229, 229, 237, 258, 306, 307, 342, 342, 355, 355, 365, 366, 366, 374, 377, 383, 384, 384, 763, 798, 798, 800, 830, 830, 915, 937, 937, 951, 959, 959, 984, 995, 1002, 1016, 1475, 1483, 1483, 1491, 1493, 1493, 1737, 1745, 1751, 1758, 2974, 2974, 2990, 2990, 3006, 3047, 3326, 3327, 3356, 3387, 3412, 3412, 3417, 3417, 3426, 3441], "ζ = 1": [45, 45, 64, 64, 75, 75, 76, 76, 82, 82, 101, 101, 112, 112, 115, 115, 122, 122, 136, 136, 162, 162, 214, 214, 231, 231, 248, 248, 308, 308, 342, 342, 358, 358, 366, 366, 370, 370, 379, 379, 383, 383, 779, 779, 796, 796, 833, 833, 935, 935, 936, 936, 960, 960, 990, 990, 1009, 1009, 1482, 1482, 1482, 1482, 1494, 1494, 1738, 1738, 1758, 1758, 2971, 2971, 2993, 2993, 3025, 3025, 3327, 3327, 3371, 3371, 3412, 3412, 3418, 3418, 3435, 3435]}}, "density_of_states": {"bin_width_cm-1": 200, "percent_of_modes": [26, 24, 0, 3, 15, 1, 0, 7, 5, 0, 0, 0, 0, 0, 5, 2, 5, 7]}, "mean_frequency_cm-1": 1082, "mean_frequency_by_element_cm-1": {"N": 644, "H": 1670, "F": 228}, "debye_temperature_of_the_mean_frequency_K": 2075, "widest_gap_cm-1": 1209, "branch_groups": [{"branches": 20, "range_cm-1": [0, 142], "kinetic_energy_percent": {"F": 90}}, {"branches": 2, "range_cm-1": [152, 180], "kinetic_energy_percent": {"F": 96}}, {"branches": 6, "range_cm-1": [214, 285], "kinetic_energy_percent": {"N": 50, "F": 33, "H": 16}}, {"branches": 2, "range_cm-1": [304, 320], "kinetic_energy_percent": {"F": 85}}, {"branches": 12, "range_cm-1": [336, 394], "kinetic_energy_percent": {"H": 52, "F": 45}}, {"branches": 6, "range_cm-1": [758, 833], "kinetic_energy_percent": {"H": 97}}, {"branches": 10, "range_cm-1": [893, 1019], "kinetic_energy_percent": {"H": 96}}, {"branches": 6, "range_cm-1": [1472, 1496], "kinetic_energy_percent": {"H": 87, "N": 13}}, {"branches": 4, "range_cm-1": [1737, 1759], "kinetic_energy_percent": {"H": 100}}, {"branches": 6, "range_cm-1": [2968, 3114], "kinetic_energy_percent": {"H": 94}}, {"branches": 4, "range_cm-1": [3326, 3396], "kinetic_energy_percent": {"H": 97}}, {"branches": 6, "range_cm-1": [3405, 3444], "kinetic_energy_percent": {"H": 92}}], "zero_point_energy_meV_per_atom": 201.2, "vibrational_free_energy_meV_per_atom": {"50 K": 201, "100 K": 199, "200 K": 190, "298 K": 176, "600 K": 108, "1000 K": -21}, "vibrational_entropy_J_per_K_mol_atoms": {"50 K": 2.0, "100 K": 5.6, "200 K": 11.6, "298 K": 16.2, "600 K": 26.4, "1000 K": 35.5}, "isochoric_heat_capacity_J_per_K_mol_atoms": {"50 K": 3.6, "100 K": 6.9, "200 K": 10.4, "298 K": 12.6, "600 K": 16.5, "1000 K": 19.4}, "isochoric_specific_heat_at_298_K_J_per_g_K": 1.5, "mean_on_site_force_constant_N_per_m": {"N": 1083, "H": 243, "F": 219}, "rms_displacement_along_one_axis_at_298_K_Å": {"N": 0.181, "H": 0.227, "F": 0.207}, "rms_displacement_along_one_axis_at_0_K_Å": {"N": 0.08, "H": 0.146, "F": 0.087}, "rms_displacement_by_axis_at_298_K_Å": {"N": {"c": 0.184, "perpendicular to c": 0.179}, "H": {"c": 0.232, "perpendicular to c": 0.225}, "F": {"c": 0.208, "perpendicular to c": 0.207}}}, "ground_state": {"method": "r²SCAN+rVV10", "program": "dft", "energy_above_hull_meV_per_atom": 3, "magnetic_order": "none"}, "notes_on_the_results": {"notes": ["The zone's boundary is listed only where a wave doubles the cell. The softest mode there has 84% of its kinetic energy on F, and moves the atoms mostly perpendicular to c. F moves furthest.", "The displacements are rough, since they rest on long waves that slide layers, chains or molecules past one another.", "The remaining notes are on the crystal's structure and ground state.", "Its volume ends 9% smaller than in the measured structure from which it began. The calculation leaves out thermal and zero-point expansion."]}, "run_times": {"this_property": ["r²SCAN+rVV10 single point (28 atoms, 4×4×4 k-mesh): 13 s on 4 vCPUs (Intel Xeon).", "r²SCAN+rVV10 single point, 97 runs: from 5 s (28 atoms, 4×4×4 k-mesh) to 27 s (56 atoms, 32 k-points) on 16 vCPUs, summing to 21 min.", "r²SCAN DFPT permittivity and Born charges with their ground state (28 atoms, 36 k-points, further k-points of its own for the field's response): 9 s on 16 vCPUs (Intel Xeon).", "phonopy, phonon spectrum and thermal properties from given force constants (28 atoms): 55 s on 4 vCPUs (Intel Xeon).", "phonopy, phonon density of states from given force constants (28 atoms): 24 s on 4 vCPUs (Intel Xeon).", "phonopy, phonon dispersion from given force constants (28 atoms): 2 s on 4 vCPUs (Intel Xeon).", "Together these used 5.7 vCPU-hours."]}}